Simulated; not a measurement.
{"formula": "Ag2GaAlO4", "space_group": "I-4", "property": "electric field gradients and quadrupole couplings", "method": {"name": "r²SCAN", "program": "dft", "known_error": "In our tests on 74 crystals, 83 quadrupole couplings of various elements lay typically 10% from the measured ones, and within 25% four times in five, though small ones can be far off."}, "notes": ["The gradients are for atoms at rest. Vzz is the tensor's principal value of largest size. A coupling is the size of eQVzz/h, for the isotope's tabulated quadrupole moment Q (Stone, IAEA, INDC(NDS)-0833, 2021). A site's number counts its element's sites in the structure's order.", "The remaining notes are on the crystal's structure and ground state.", "r²SCAN puts Cu's and Ag's filled d levels too high, so such a compound's gap is typically 0.8 to 1.5 eV too narrow, and can close."], "structure": {"cell": {"a": 5.042, "c": 8.234}, "sites": [["Ag", "2a", 0, 0, 0], ["Ag", "2c", 0, 0.5, 0.25], ["Ga", "2b", 0, 0, 0.5], ["Al", "2d", 0, 0.5, 0.75], ["O", "8g", 0.1529, 0.2563, 0.6285]], "relaxed_in": "r²SCAN", "starting_structure": "a calculated one from the Alexandria database"}, "values": {"sites": {"Ag1": {"Vzz_1e21_V_per_m2": 7.19, "asymmetry": 0.0}, "Ag2": {"Vzz_1e21_V_per_m2": 8.53, "asymmetry": 0.0}, "Ga": {"Vzz_1e21_V_per_m2": -0.27, "asymmetry": 0.0, "isotope": "69Ga", "quadrupole_coupling_size_MHz": 1.12, "highest_NQR_line_MHz": 0.559}, "Al": {"Vzz_1e21_V_per_m2": 0.012, "asymmetry": 0.0, "Vzz_axis": "along c", "isotope": "27Al", "quadrupole_coupling_size_MHz": 0.041, "highest_NQR_line_MHz": 0.012}, "O": {"Vzz_1e21_V_per_m2": 4.24, "asymmetry": 0.57, "isotope": "17O", "quadrupole_coupling_size_MHz": 2.62, "highest_NQR_line_MHz": 0.745}}}, "ground_state": {"method": "r²SCAN", "program": "dft", "energy_above_hull_meV_per_atom": 90, "magnetic_order": "none"}, "notes_on_the_results": {"notes": ["By Löwdin's projections, Al's p orbital along the axis of Vzz holds 0.43 electrons, and the two across it 0.43 each on average. These counts move charge from anions to cations, so they compare only between sites with like neighbours, and to about 0.03 electron. In our tests an imbalance of under 0.2 electron followed the gradient poorly."]}, "run_times": {"this_property": ["r²SCAN single point with electric field gradients (8 atoms, 432 k-points): 10 s on 4 vCPUs (AMD EPYC).", "r²SCAN single point (8 atoms, 432 k-points): 16 s on 4 vCPUs (AMD EPYC).", "Together these used 1.7 vCPU-minutes."]}}